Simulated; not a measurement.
{"formula": "Ag3Au8Zn2", "space_group": "Cmmm", "property": "optical response and colour of a metal", "method": {"name": "r²SCAN", "program": "dft", "known_error": "In our tests on 21 metals, its reflectance near 633 nm missed the measured one by 4 percentage points in the median, but by 19 to 28 in copper, TiN and AuAl₂, and in an earlier test by 38 in VN."}, "notes": ["The spectrum is that of independent particles, without local fields or spin–orbit coupling. The free electrons' damping isn't calculated, but taken as 0.1 eV. The transitions between bands are smeared by 0.1 eV, and their lifetimes, which would smooth peaks and dips, are left out.", "A reflectance is a flat surface's at normal incidence, and the colour is that of its mirror reflection in daylight. They and ε are means over polarisations. The film is free-standing and has that mean ε, and the sunlight is AM1.5G. The sphere is far smaller than the wavelength, and a value for a range is a mean over photon energy.", "r²SCAN puts the filled d bands of Ag and Au too high, so any transitions from them begin too low, in a true metal by some tenths of an eV.", "The lowest plasmon is taken as the first energy at which ε₁ rises through zero with an ε₂ under 2, or under 5 if that zero is sharp."], "values": {"unscreened_plasma_energy_of_free_electrons_eV": 6.37, "least_unscreened_plasma_energy_over_polarisations_eV": 5.6, "polarisation_of_plasmon_and_onset": "along c", "lowest_plasmon_eV": null, "interband_onset_eV": null, "reflectance_percent": {"450 nm": 61, "550 nm": 79, "633 nm": 79, "650 nm": 79}, "permittivity_at_633_nm": {"ε1": -17, "ε2": 10}, "interband_ε2": {"0.5 eV": 97, "0.75 eV": 54, "1 eV": 34, "1.25 eV": 28, "1.5 eV": 20, "2 eV": 9.6, "3 eV": 5.6, "5 eV": 4.4}, "plasmonic_quality_−ε1/ε2_at_633_nm": 1.6, "colour_CIELAB": {"L*": 91, "a*": -4, "b*": 13, "C*": 13}, "sunlight_absorbed_by_an_opaque_piece_percent": 23, "daylight_through_a_10_nm_film_percent": 37, "width_of_hyperbolic_range_eV": 0.0, "absorption_of_a_small_sphere_in_water_um2_per_um3": {"400 to 700 nm": 28, "700 to 1350 nm": 2.8}, "mean_interband_ε2_from_800_to_2500_nm": 42}, "structure": {"cell": {"a": 7.73, "b": 15.689, "c": 3.993}, "sites": [["Ag", "2a", 0, 0, 0], ["Ag", "4h", 0.2856, 0, 0.5], ["Au", "4j", 0, 0.1327, 0.5], ["Au", "4j", 0, 0.3534, 0.5], ["Au", "8p", 0.2444, 0.3653, 0], ["Zn", "4i", 0, 0.2453, 0]], "relaxed_in": "r²SCAN", "starting_structure": "a calculated one from the Alexandria database"}, "ground_state": {"method": "r²SCAN", "program": "dft", "energy_above_hull_meV_per_atom": 51, "magnetic_order": "none"}, "notes_on_the_results": {"notes": ["The free electrons' plasma energy is 6.37 eV (6.4 along a, 5.6 along b and 7.0 along c). The plasmon is given for light polarised along c, where the crystal conducts best. That polarisation's ε₁ first rises through zero at 7.89 eV, but with an ε₂ of 2.4 that is too damped to count as a plasmon. With such a loss a zero counts only if its width is under a fifth of its energy, and this one's width is more than that energy. That polarisation has no plasmon up to 22 eV.", "Up to 8 eV, the mean ε₂ of the transitions between bands has a local peak of 6.3 at 3.6 eV. For light polarised along c, the ε₂ of the transitions between bands is already over 1 at 0.3 eV, the lowest energy that is looked at, so no onset is given.", "At 633 nm, by axis, ε is −21 + 8.3i along a, −8.9 + 16i along b and −21 + 7.3i along c. Depending on the polarisation, it reflects 86% along a, 63% along b and 88% along c, a contrast of 24 points by the unrounded values.", "The absorption of a small sphere of it in water has no strong, clear peak between 0.5 and 5 eV, but rises to 94 μm² per μm³ by 5 eV. The sphere's plasmon needs ε₁ near −3.5 and a small ε₂.", "From 5.72 eV to 7.89 eV, ε₁ is negative for one polarisation and positive for another. But to count as hyperbolic it has to be larger in size than ε₂ in both, and no such range is 0.05 eV wide. Within that stretch it comes nearest at 6.36 eV, where ε is −0.65 + 3.0i along a, 0.40 + 3.6i along b and −0.74 + 3.0i along c.", "The remaining notes are on the crystal's structure and ground state.", "The crystal's relaxation began in space group P2/m with 13 atoms in the primitive cell, and ended within 0.03 Å of the higher symmetry of space group Cmmm."]}, "run_times": {"this_property": ["r²SCAN single point with independent-particle optics (13 atoms, 240 k-points, 120-point k-mesh for the optics, 189 bands, k·p interpolation between the k-points): 32 s on 16 vCPUs (AMD EPYC)."]}}